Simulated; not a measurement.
{"film": "amorphous Ga–Zn oxide (Ga:Zn = 1:1)", "defect": "one H in an oxygen vacancy", "method": "Plane-wave PAW DFT in VASP 6.6.1, with the potentials In_d, Ga_d_GW, Zn, O and H, at 450 eV, in a periodic amorphous cell of about 72 metal atoms, made self-consistent at the one k-point (¼, ¼, ¼). Each run begins with a rough one in PBEsol, which in a charged cell gives a BRMIX warning, as it starts from neutral atoms. Every run is a single point at a structure that r²SCAN relaxed in our DFT code, in a cell that a learned potential had quenched. A defect's structure is a minimum from a search about one site. It needn't be the lowest there, nor its charge the stable one. The cell has one defect for about 100 O, and a uniform background cancels any charge. Its O are matched to the perfect film's by the least movement, which also names any vacant site, and a distance from the defect is from the nearest of that site and its H. r²SCAN and LAK are meta-GGAs, and HSE06 is a screened hybrid. A quadrupole coupling, as NMR sees it, is C_Q = eQV_zz/h, where V_zz is the largest principal value in size of the electric field gradient at the nucleus, with the atoms at rest and no spin. η is that tensor's asymmetry, from 0 to 1, and near 1 the sign of C_Q means little. Q is 2.85783 for ²H, −25.58 for ¹⁷O, 772 for ¹¹⁵In, 107 for ⁷¹Ga and 122 for ⁶⁷Zn, in mb (Pyykkö, Mol. Phys. 116, 1328, 2018), the last good to 8%. The cores are frozen, so their polarisation is left out. The atoms described are any H, any hydroxyl's O, the nearest metal to any H on metal and, where electrons are trapped, the nearby metal or pair of metals whose spheres gain most s electrons in r²SCAN. Beside an H, those must also match the metals that hold the electrons in our DFT code. If that leaves no O or no metal, the most changed one is added, which is that within 4 Å whose 1s level the defect moves most, up or down. In, Ga and Zn count as bonded to O within 2.65, 2.35 and 2.5 Å, and to H within 2.45, 2.2 and 2.25, and H to O within 1.3.", "film's_making": "The film is modelled by 8 cubic, periodic and stoichiometric cells of 162 atoms, with no surface and no hydrogen of their own. A learned potential cooled each from a melt, at 10 K/ps from 1,900 to 700 K, at no pressure. r²SCAN relaxed the cells to zero pressure, though a cube keeps a shear stress of about 1 GPa, and aged them: it put a vacancy (neutral, and +2) or a proton at each O, or a hydride beside each metal atom, relaxed, undid that and relaxed again, and kept any form that was over 0.04 eV lower with no O–O or metal–metal bond. A wider search can still find lower ones. A sputtered or ALD film isn't made so, and its structure may differ.", "known_errors": "Against PySCF's r²SCAN with all electrons in 11 small molecules, the gradients at In, Ga and Zn were on average 10 to 12% too small with the usual potentials, and 2 to 4% with semicore ones, which free the next s and p shells. With either they were about 4% too small at O, and 3% too large at H. In four cells of amorphous InGaZnO₄, semicore potentials raised In's by 10%, Ga's by 9% and Zn's by 4%. No value here is corrected for that. In five defects' cells with the usual potentials, a cutoff of 600 eV or four k-points moved an element's in r²SCAN by under 1% on average. No larger cell was tried, and no second code has repeated a film.", "lab_check": "Against seven measured couplings of Zn, Ga and O in crystalline oxides and hydroxides, r²SCAN's median miss was 20%, which misses our bar of 15%, LAK's 20% and HSE06's 18%. r²SCAN's were 20 to 26% too small at three Ga, 43% at the one Zn, and up to 17% too large at three O. With semicore potentials, which we tried afterwards, its median miss was 18%. We found none at In or H, or in a film.", "series": "Quadrupole couplings: single H atoms in oxygen vacancies in amorphous Ga–Zn oxide (Ga:Zn = 1:1)", "cell": {"name": "cell 5, site 101", "atoms_with_no_defect": "Ga36 Zn36 O90", "side_Å": 12.7, "film's_density_g/cm³": 5.17}, "charge": "+1", "hydrogen_is": "H on metal", "metals_about_the_vacant_site_in_the_perfect_film": "Ga2Zn", "atoms_within_4_Å_of_the_defect_or_described_below,_by_their_numbers_in_this_cell,_xyz_in_Å": "the vacant site: -0.10 0.29 -0.38; H 161: 0.00 0.00 0.00; Ga 26: -0.02 1.23 1.12; Zn 70: -0.20 -1.70 -0.10; O 81: -1.45 -0.48 -2.51; Ga 35: -2.30 1.08 -1.96; O 114: -0.94 0.69 2.58; O 119: -2.88 0.79 -0.26; O 156: -1.11 2.72 0.81; O 135: 1.64 1.83 1.58; O 120: 1.40 -2.68 0.12; O 93: 1.08 1.48 -2.97; O 129: -1.61 -2.93 -0.49; Ga 23: -0.13 -1.09 -3.63; O 75: -0.54 -2.37 2.61; O 96: 1.08 3.63 -0.74; O 149: -1.75 2.78 -2.35; Ga 18: -2.92 2.21 0.91; Ga 3: -1.39 -0.92 3.30; O 131: 1.38 -1.83 -3.08; Zn 63: 0.58 3.31 -2.55; Zn 43: 2.67 2.90 0.12; Zn 71: 2.97 1.13 -2.66", "nuclei": [{"nucleus": "²H of atom 161", "is": "an H on metal", "neighbours_(and_how_many_O_each_metal_has)": "Ga at 1.66 Å (3 O), Zn at 1.71 Å (2 O); nearest O at 2.83 and 2.92 Å", "C_Q_MHz": {"r²SCAN": 0.083, "LAK": 0.086, "HSE06": 0.086}, "η": {"r²SCAN": 0.17, "LAK": 0.17, "HSE06": 0.17}}, {"nucleus": "¹⁷O of atom 119", "is": "the most changed O within 4 Å", "neighbours_(and_how_many_O_each_metal_has)": "Ga at 1.82 Å (4 O), Ga at 1.84 Å (4 O), Zn at 2.01 Å (4 O)", "from_the_defect_Å": 2.84, "in_the_perfect_film": "Ga at 1.83 Å (4 O), Ga at 1.86 Å (4 O), Zn at 1.98 Å (4 O)", "moved_from_there_Å": 0.17, "in_the_perfect_film_in_r²SCAN": {"C_Q_MHz": 5.32, "η": 0.42}, "C_Q_MHz": {"r²SCAN": -3.8, "LAK": -3.64, "HSE06": -3.93}, "η": {"r²SCAN": 0.97, "LAK": 0.92, "HSE06": 0.97}}, {"nucleus": "⁷¹Ga of atom 26", "is": "the nearest metal to an H on metal", "neighbours": "O at 1.82, 1.82 and 1.87 Å; H at 1.66 Å; nearest metal Ga at 3.05 Å", "from_the_defect_Å": 1.66, "in_the_perfect_film": "O at 1.82, 1.82, 1.84 and 1.89 Å; nearest metal Ga at 3.03 Å", "moved_from_there_Å": 0.1, "in_the_perfect_film_in_r²SCAN": {"C_Q_MHz": 14.4, "η": 0.64}, "C_Q_MHz": {"r²SCAN": -12.1, "LAK": -12.0, "HSE06": -12.8}, "η": {"r²SCAN": 0.43, "LAK": 0.44, "HSE06": 0.4}}], "other_atoms_within_4_Å": {"columns": "the atom (and its neighbours), its distance from the defect in Å, C_Q in MHz in the perfect film in r²SCAN, the same here in r²SCAN, LAK and HSE06, and η here in r²SCAN", "rows": ["Zn 70 (2 O and 1 H, was 3 O) 1.71 49.3 43.2 44.0 44.1 0.32", "O 81 (Ga3) 2.64 5.40 4.06 3.81 4.27 0.69", "Ga 35 (4 O) 2.82 12.5 25.1 25.2 26.1 0.41", "O 114 (Ga2Zn) 2.83 5.23 5.09 4.74 5.27 0.61", "O 156 (Ga3) 2.89 4.73 5.28 4.94 5.48 0.05", "O 135 (Ga2Zn) 2.92 5.46 5.73 5.33 5.93 0.34", "O 120 (GaZn2) 3.02 -4.94 4.93 4.66 5.05 0.95", "O 93 (Zn3) 3.08 2.61 3.12 2.94 3.21 0.76", "O 129 (GaZn2) 3.37 -4.35 -4.84 -4.62 -5.03 0.29", "Ga 23 (4 O) 3.53 -19.7 -27.5 -27.6 -28.7 0.98", "O 75 (GaZn2) 3.56 3.96 3.77 3.47 3.91 0.10", "O 96 (GaZn2) 3.56 4.89 4.96 4.54 5.14 0.43", "O 149 (GaZn3) 3.58 -3.51 -3.52 -3.39 -3.67 0.90", "Ga 18 (4 O) 3.65 -18.7 -16.3 -16.3 -16.9 0.73", "Ga 3 (4 O) 3.69 11.2 -10.0 -9.9 -10.3 0.97", "O 131 (Ga2Zn) 3.74 5.69 5.62 5.25 5.80 0.15", "Zn 63 (4 O) 3.78 29.4 35.6 36.4 36.5 0.24", "Zn 43 (4 O) 3.83 14.1 15.8 15.9 16.1 0.22", "Zn 71 (4 O) 3.91 -18.3 -16.1 16.5 -16.8 0.99"]}, "run_times": ["r²SCAN ground state, with core levels and field gradients, in VASP, 2 runs (162 atoms): 393 to 818 s each on 16 vCPUs (AMD EPYC, Intel Xeon).", "LAK ground state, with core levels and field gradients, in VASP (162 atoms): 592 s on 16 vCPUs (Intel Xeon).", "HSE06 ground state, with core levels and field gradients, in VASP (162 atoms): 3,278 s on 16 vCPUs (AMD EPYC)."]}